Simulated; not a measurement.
{"formula": "BaF4", "space_group": "P2_1/m", "property": "orbital make-up of the electronic states", "method": {"name": "r²SCAN, with Löwdin's projections of the states", "program": "our DFT code", "known_error": "In our tests on 61 crystals, our DFT code and VASP agreed within 0.05 eV on a centre and 1 point on a share nine times in ten, but another choice of orbitals often changes a share by 10 to 60% of itself, and typically moves a centre by 0.1 eV, or by 0.3 for an early metal's d and 0.7 for a metal's p."}, "notes": ["Our DFT code projects the states on free atoms' orbitals, made orthogonal by Löwdin's method, and our own script averages over energy, so counts and shares are approximate.", "A shell's centre is the mean energy of the middle 80% of its filled states, over all its element's atoms, and its marks are the means around their 10% and 90% points. Its count includes its share of the bonds, so a formally empty shell has one too.", "What a shell has below the lowest energy that is counted, as in the 2s bands of N, O and F, is left out, so its count can be short.", "Energies are from the valence-band top, and states are counted down to −12 eV, or −17 for Ba 5p. A shell may have gaps between its marks, so its centre is a mean and needn't be a level. Weight in a distant band can pull a mark far out, and the centre too.", "The shares of the highest filled and the lowest empty state are means over any states that are degenerate with them. Those within 0.3 eV can differ, since a flatter band nearby can outweigh that state.", "The rest of the states lies in shells that aren't named, such as most elements' outer s, or in no orbital, as between the atoms. Most metals' empty p shells aren't projected on, so their neighbours' counts and shares take in part of that weight.", "The empty d shell of Ba is projected on for the shares, and not for the counts.", "The d shell of Ba is wide enough to take in part of the neighbours' states, so its weight in the filled states can be too high.", "These states are calculated without spin–orbit coupling, which would split Ba 5p.", "The remaining notes are on the crystal's structure and ground state.", "The gap of a halide in r²SCAN is typically 25 to 35% too narrow, by our tests."], "values": {"filled_shells": {"Ba 5p": {"electrons_per_atom": 6.0, "centre_eV": -8.54, "lower_mark_eV": -8.7, "upper_mark_eV": -7.4}, "F 2p": {"electrons_per_atom": 5.4, "centre_eV": -1.76, "lower_mark_eV": -5.0, "upper_mark_eV": -0.3}}, "shares_within_0.3_eV_of_the_valence_band_top_percent": {"F 2p": 97, "Ba 5d": 1, "the rest": 2}, "shares_within_0.3_eV_of_the_conduction_band_bottom_percent": {"F 2p": 97, "Ba 5d": 1, "the rest": 2}, "shares_of_the_highest_filled_state_percent": {"F 2p": 96, "the rest": 4}, "shares_of_the_lowest_empty_state_percent": {"F 2p": 96, "Ba 5d": 1, "the rest": 4}}, "structure": {"cell": {"a": 4.569, "b": 4.696, "c": 6.552, "beta": 92.22}, "sites": [["Ba", "2e", 0.2491, 0.25, 0.2516], ["F", "2e", 0.1072, 0.25, 0.6792], ["F", "2e", 0.3976, 0.25, 0.8244], ["F", "2e", 0.7352, 0.25, 0.4928], ["F", "2e", 0.7657, 0.25, 0.0082]], "relaxed_in": "r²SCAN", "starting_structure": "a calculated one from the Open Quantum Materials Database"}, "ground_state": {"method": "r²SCAN", "program": "our DFT code", "energy_above_hull_meV_per_atom": 12, "magnetic_order": "none"}, "notes_on_the_results": {"notes": ["The highest energy at which Ba 5p holds most of the states is −8.37 eV, and the next band begins 2.15 eV above that.", "The remaining notes are on the crystal's structure and ground state.", "The crystal's structure is within 0.1 Å of space group R-3m.", "The crystal's relaxation began in space group P-1 with 10 atoms in the primitive cell, and ended within 0.03 Å of the higher symmetry of space group P2_1/m."]}, "run_times": {"this_property": ["Our DFT code, r²SCAN single point with density of states, 2 runs (10 atoms, 144 k-points, 1,296-point k-mesh for the density of states): 20 to 25 s each on 16 vCPUs (AMD EPYC).", "Of these, the runs added for the analysis of the shells (methods run: r²SCAN) used 6.7 vCPU-minutes.", "Of these, the runs added for the analysis of the band edges (methods run: r²SCAN) used 5.3 vCPU-minutes.", "A calculation may also rest on runs that weren't added for it."]}}